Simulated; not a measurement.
{"formula": "CsCd2Zn2As3", "space_group": "P4mm", "property": "band gap", "method": {"name": "HSE06, without phonons or spin–orbit coupling, but for the values that name the coupling", "program": "dft", "known_error": "In our tests on 27 semiconductors to which it gave under 1 eV, HSE06 missed the measured gap by 0.2 eV on average."}, "notes": ["The change that spin–orbit coupling makes to the gap is from HSE06 made self-consistent with it.", "In our tests on 16 gaps under 4 eV, HSE06 with the coupling was 0.2 eV narrower than measured on average, and it can be 1 eV narrower in an ionic crystal."], "values": {"band_gap_eV": 0.54, "gap_type": "direct", "valence_top_at": "Γ", "conduction_bottom_at": "Γ", "least_direct_gap_eV": 0.54, "band_gap_with_spin_orbit_eV": 0.43, "least_direct_gap_with_spin_orbit_eV": 0.43}, "structure": {"cell": {"a": 4.334, "c": 10.647}, "sites": [["Cs", "1a", 0, 0, 0], ["Cd", "2c", 0.5, 0, 0.3514], ["Zn", "2c", 0.5, 0, 0.6688], ["As", "1a", 0, 0, 0.5263], ["As", "1b", 0.5, 0.5, 0.2044], ["As", "1b", 0.5, 0.5, 0.7899]], "relaxed_in": "r²SCAN+rVV10", "starting_structure": "a calculated one from the Open Quantum Materials Database"}, "ground_state": {"method": "r²SCAN+rVV10", "program": "dft", "energy_above_hull_meV_per_atom": 21, "band_gap_eV": 0.16, "magnetic_order": "none"}, "run_times": {"this_property": ["HSE06 single point with band energies, 6 runs (8 atoms, 72 k-points): from 27 s (bands at 1 k-point) to 62 s (bands at 6 k-points) on 16 vCPUs (Intel Xeon), summing to 4.0 min.", "r²SCAN+SOC single point with band energies (8 atoms, 64 k-points, with a search for the band edges over many further k-points): 17 s on 16 vCPUs (Intel Xeon).", "HSE06+SOC single point (8 atoms, 72 k-points): 3.0 min on 16 vCPUs (Intel Xeon).", "HSE06+SOC single point with band energies, 3 runs (8 atoms, 72 k-points): from 2.0 min (bands at 3 k-points) to 2.3 min (bands at 6 k-points) on 32 vCPUs (AMD EPYC), summing to 6.6 min.", "r²SCAN single point, 2 runs (8 atoms): 9 s (64 k-points) and 12 s (196 k-points) on 4 vCPUs (Intel Xeon).", "r²SCAN single point with band energies, 4 runs (8 atoms, 100 k-points): from 11 s (bands at 4 k-points) to 27 s (bands at 72 k-points) on 4 vCPUs (Intel Xeon), summing to 62 s.", "Together these used 5.6 vCPU-hours."]}}